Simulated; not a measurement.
{"formula": "Rh2ZrAl", "space_group": "P4/mmm", "property": "Bader charges", "method": {"name": "r²SCAN, with Bader's analysis of the density", "program": "our DFT code", "known_error": "In our tests on over 100 crystals, our DFT code's and VASP's mean charges of an element differed by 0.01 e in the median, and by about 0.3 e at most, in perchlorates, where our DFT code's match a calculation with all the electrons."}, "notes": ["A Bader charge is not an oxidation state: in a salt it's usually smaller, and in an alloy it also counts how the atoms share the space.", "Our own script averages the atoms' charges, and gives any maximum of the density on a bond between two like atoms of a non-metal or metalloid to those atoms.", "Electrons between the atoms, as in an electride, count as an atom's unless the density has a maximum there."], "caution": "The crystal's structure or ground state is in some doubt; see the notes after the results.", "structure": {"cell": {"a": 3.016, "c": 6.76}, "sites": [["Rh", "2g", 0, 0, 0.279], ["Zr", "1c", 0.5, 0.5, 0], ["Al", "1d", 0.5, 0.5, 0.5]], "relaxed_in": "r²SCAN", "starting_structure": "a calculated one from the Open Quantum Materials Database"}, "values": {"mean_charges_e": {"Rh": -1.73, "Zr": 1.52, "Al": 1.94}, "mean_basin_volumes_Å3": {"Rh": 21.2, "Zr": 13.2, "Al": 5.8}}, "ground_state": {"method": "r²SCAN", "program": "our DFT code", "energy_above_hull_meV_per_atom": 87, "magnetic_order": "none"}, "notes_on_the_results": {"notes": ["The remaining notes are on the crystal's structure and ground state.", "The crystal lies 87 meV per atom above another structure of this formula, one from OQMD in space group I4/mmm."]}, "run_times": {"this_property": ["Our DFT code, r²SCAN single point with Bader charges (4 atoms, 3,388 k-points): 35 s on 4 vCPUs (Intel Xeon)."]}}